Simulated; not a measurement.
{"material": "Re(0001) on TiN(110) (rock salt structure)", "family": "metal films on conducting carbides and nitrides", "design": {"metal": "Re(0001)", "substrate": "TiN(110)"}, "interface": "Re(0001) on TiN(110) (rock salt structure)", "metal_structure": "hcp", "model": "A clean film on a clean face, at 0 K. It is strained to a common cell with at least six of its atoms to a layer, and never to a smaller one or a multiple of that, even where the two lattices match, so it usually meets the face at many different sites. The work of adhesion is the work to part them, or twice the metal's surface energy if that is less. The contact angle follows from it by the Young–Dupré equation.", "method": "r²SCAN+rVV10 with PAW at 450 eV, in the DFT code. The learned potential PET-MAD searched for the face's reconstruction and the film's placing, and DFT relaxed the lowest that it found, with the ceramic's lower half held and the film's outer layers rigid. There is no dipole correction. Each material's crystal and surface energy, and an insulator's band edges, were calculated once beforehand, and aren't among this design's timed runs.", "check_against_measurements": {"summary": "The work of adhesion was compared with published wetting, mostly read at second hand (Samsonov 1980, Xiao 1996, Nicholas 1998, Frage 2002, and others). Nearly all is of liquid drops, whose works were divided by 0.78, the median ratio of the liquids' measured tensions to the calculated surface energies. Only six pairs on these crystals were scored, too few for a verdict. Changes between Ag, Cu, Co and Ni on TiN were 0.89 J/m² off, against 1.68 for predicting none. The one change of substrate was 2.7 J/m² off, against a single doubtful angle for Co on ZrN, so the least change is supported only for a change of metal. On TiN and TiC, Ag, Cu, Co and Sn came out 0.5 to 1.2 J/m² too high. Pairs that reacted in the laboratory or were disputed were left out, though some are allowed here, such as Co on TiC. The angle was not scored, and the height is unchecked. Those six are all on the rock salt structure. Two that were found later, Cu on Mo₂C and Ag on Ti₂SnC, were missed by 0.1 and 0.2 J/m². The second was calculated to wet fully, so its value is just twice silver's surface energy. The other structures are unchecked, as are films of Sb, Bi and compounds.", "properties": {"work of adhesion": {"bar": "missed, with an error in a change of 1.30 J/m² where at most 0.45 was allowed, on 4 independent changes where 8 were needed", "least_change_taken_as_resolved": "1.5 J/m²"}}}, "work_of_adhesion_J_per_m2": 4.03, "work_to_part_J_per_m2": 4.03, "work_to_part_before_sides_relax_J_per_m2": 4.53, "work_to_part_by_PET_MAD_J_per_m2": 4.0, "given_back_as_sides_relax_J_per_m2": {"film": 0.28, "ceramic": 0.22}, "contact_angle_degrees": 75, "metal_surface_energy_J_per_m2": 3.21, "ceramic_surface_energy_mean_of_both_faces_J_per_m2": 3.23, "first_layer_above_highest_ceramic_atom_angstrom": 2.03, "first_layer_to_nearest_ceramic_atom": {"Re–Ti": {"least_angstrom": 2.61, "mean_angstrom": 2.7, "film_atoms": 13, "film_atoms_near_the_least": 13, "near_means_within_angstrom": 0.35}, "Re–N": {"least_angstrom": 2.09, "mean_angstrom": 2.61, "film_atoms": 13, "film_atoms_near_the_least": 7, "near_means_within_angstrom": 0.35}}, "in_the_top_angstrom_of_a_cell_of_the_bare_face": "1 N and 1 Ti", "area_angstrom2": 88.4, "film_principal_strains": [0.0329, 0.003], "angle_as_laid_between_film_shortest_in_plane_bond_and_face_shortest_repeat_degrees": 6.7, "k_mesh": [4, 2, 1], "structure_relaxed_by_PET_MAD": {"cell_angstrom": [[-5.975, 4.225, 0.0], [-8.963, -8.45, 0.0], [0.0, 0.0, 27.2]], "elements": ["Ti", "Ti", "Ti", "Ti", "Ti", "Ti", "Ti", "N", "N", "N", "N", "N", "N", "N", "Ti", "Ti", "Ti", "Ti", "Ti", "Ti", "Ti", "N", "N", "N", "N", "N", "N", "N", "Ti", "Ti", "Ti", "Ti", "Ti", "Ti", "Ti", "N", "N", "N", "N", "N", "N", "N", "Ti", "Ti", "Ti", "Ti", "Ti", "Ti", "Ti", "N", "N", "N", "N", "N", "N", "N", "Ti", "Ti", "Ti", "Ti", "Ti", "Ti", "Ti", "N", "N", "N", "N", "N", "N", "N", "Ti", "Ti", "Ti", "Ti", "Ti", "Ti", "Ti", "N", "N", "N", "N", "N", "N", "N", "Re", "Re", "Re", "Re", "Re", "Re", "Re", "Re", "Re", "Re", "Re", "Re", "Re", "Re", "Re", "Re", "Re", "Re", "Re", "Re", "Re", "Re", "Re", "Re", "Re", "Re", "Re", "Re", "Re", "Re", "Re", "Re", "Re", "Re", "Re", "Re", "Re", "Re", "Re", "Re", "Re", "Re", "Re", "Re", "Re", "Re", "Re", "Re", "Re", "Re", "Re", "Re"], "positions_angstrom": [[-10.457, -2.113, 5.639], [-7.469, -2.113, 5.639], [-7.469, 2.112, 5.639], [-4.482, -2.113, 5.639], [-4.482, 2.112, 5.639], [-10.457, -6.338, 5.639], [-7.469, -6.338, 5.639], [-10.457, -4.224, 5.5], [-7.469, -4.224, 5.5], [-7.469, 0.001, 5.5], [-4.482, -4.224, 5.5], [-4.482, 0.001, 5.5], [-1.494, 0.001, 5.5], [-13.445, -4.224, 5.5], [-11.951, -4.225, 6.86], [-8.964, -4.225, 6.86], [-8.964, -0.0, 6.86], [-5.976, -4.225, 6.86], [-5.976, -0.0, 6.86], [-2.988, -0.0, 6.86], [-0.001, -0.0, 6.86], [-11.951, -2.113, 6.949], [-8.963, -2.113, 6.949], [-2.988, -2.113, 6.949], [-5.975, -2.113, 6.949], [-5.975, 2.112, 6.949], [-2.988, 2.112, 6.949], [-8.963, -6.338, 6.949], [-10.457, -2.112, 8.447], [-7.469, -2.112, 8.447], [-7.469, 2.113, 8.447], [-4.482, -2.112, 8.447], [-4.482, 2.113, 8.447], [-10.457, -6.338, 8.447], [-7.469, -6.338, 8.447], [-10.457, -4.225, 8.447], [-7.469, -4.225, 8.447], [-7.469, 0.0, 8.447], [-4.482, -4.225, 8.447], [-4.482, -0.0, 8.447], [-1.494, -0.0, 8.447], [-13.444, -4.225, 8.447], [-11.952, -4.227, 9.934], [-8.953, -4.245, 9.941], [-8.963, -0.001, 9.941], [-5.972, -4.239, 9.942], [-5.984, 0.008, 9.943], [-2.998, 0.018, 9.945], [-0.015, 0.02, 9.937], [-11.951, -2.118, 9.961], [-8.946, -2.118, 9.945], [-2.999, -2.108, 9.948], [-5.967, -2.114, 9.947], [-5.992, 2.119, 9.949], [-2.985, 2.117, 9.966], [-8.965, -6.338, 9.978], [-10.422, -2.128, 11.46], [-7.434, -2.115, 11.468], [-7.521, 2.117, 11.472], [-4.492, -2.11, 11.482], [-4.519, 2.125, 11.471], [-10.462, -6.333, 11.547], [-7.465, -6.342, 11.526], [-10.427, -4.239, 11.45], [-7.421, -4.243, 11.458], [-7.475, 0.002, 11.458], [-10.43, -0.014, 11.454], [-4.517, 0.015, 11.461], [-1.55, 0.016, 11.462], [-13.471, -4.216, 11.442], [-11.951, -4.226, 12.806], [-8.901, -4.195, 12.849], [-8.94, -0.046, 12.956], [-5.895, -4.293, 12.907], [-6.015, 0.052, 12.965], [-3.076, 0.053, 12.926], [-6.031, 4.196, 12.826], [-11.869, -2.174, 12.883], [-8.906, -2.154, 12.873], [-3.018, -2.084, 12.876], [-5.959, -2.132, 12.874], [-6.035, 2.159, 12.876], [-12.029, -6.27, 12.901], [-8.961, -6.346, 13.052], [-19.302, -8.614, 15.248], [-22.097, -8.898, 15.227], [-15.2, -6.002, 14.965], [-18.037, -6.239, 14.94], [-20.887, -6.432, 14.933], [-23.718, -6.624, 14.969], [-11.534, -2.665, 14.964], [-14.187, -3.094, 15.032], [-16.778, -3.705, 15.237], [-19.563, -3.985, 15.24], [-16.452, -8.419, 15.244], [-15.768, -1.016, 15.097], [-12.448, -5.689, 15.0], [-17.936, -7.776, 17.307], [-20.745, -8.088, 17.312], [-14.045, -4.874, 17.118], [-16.805, -5.28, 17.229], [-19.569, -5.589, 17.239], [-22.336, -5.88, 17.239], [-19.127, -10.399, 17.237], [-12.898, -2.272, 17.238], [-15.634, -2.558, 17.312], [-18.379, -2.877, 17.292], [-15.149, -7.446, 17.291], [-23.544, -8.401, 17.258], [-11.339, -4.511, 17.156], [-19.254, -8.769, 19.475], [-22.012, -9.094, 19.475], [-15.348, -5.844, 19.475], [-18.105, -6.169, 19.475], [-20.863, -6.494, 19.475], [-23.621, -6.819, 19.475], [-11.441, -2.919, 19.475], [-14.198, -3.244, 19.475], [-16.956, -3.569, 19.475], [-19.714, -3.894, 19.475], [-16.497, -8.444, 19.475], [-15.807, -0.969, 19.475], [-12.59, -5.519, 19.475], [-17.952, -7.794, 21.7], [-20.71, -8.119, 21.7], [-14.045, -4.869, 21.7], [-16.803, -5.194, 21.7], [-19.561, -5.519, 21.7], [-22.319, -5.844, 21.7], [-19.101, -10.394, 21.7], [-12.896, -2.269, 21.7], [-15.654, -2.594, 21.7], [-18.412, -2.919, 21.7], [-15.194, -7.469, 21.7], [-23.468, -8.444, 21.7], [-11.288, -4.544, 21.7]]}, "structure_relaxed_by_DFT": {"cell_angstrom": [[-5.975, 4.225, 0.0], [-8.963, -8.45, 0.0], [0.0, 0.0, 27.2]], "elements": ["Ti", "Ti", "Ti", "Ti", "Ti", "Ti", "Ti", "N", "N", "N", "N", "N", "N", "N", "Ti", "Ti", "Ti", "Ti", "Ti", "Ti", "Ti", "N", "N", "N", "N", "N", "N", "N", "Ti", "Ti", "Ti", "Ti", "Ti", "Ti", "Ti", "N", "N", "N", "N", "N", "N", "N", "Ti", "Ti", "Ti", "Ti", "Ti", "Ti", "Ti", "N", "N", "N", "N", "N", "N", "N", "Ti", "Ti", "Ti", "Ti", "Ti", "Ti", "Ti", "N", "N", "N", "N", "N", "N", "N", "Ti", "Ti", "Ti", "Ti", "Ti", "Ti", "Ti", "N", "N", "N", "N", "N", "N", "N", "Re", "Re", "Re", "Re", "Re", "Re", "Re", "Re", "Re", "Re", "Re", "Re", "Re", "Re", "Re", "Re", "Re", "Re", "Re", "Re", "Re", "Re", "Re", "Re", "Re", "Re", "Re", "Re", "Re", "Re", "Re", "Re", "Re", "Re", "Re", "Re", "Re", "Re", "Re", "Re", "Re", "Re", "Re", "Re", "Re", "Re", "Re", "Re", "Re", "Re", "Re", "Re"], "positions_angstrom": [[-10.457, -2.113, 5.639], [-7.469, -2.113, 5.639], [-7.469, 2.112, 5.639], [-4.482, -2.113, 5.639], [-4.482, 2.112, 5.639], [-10.457, -6.338, 5.639], [-7.469, -6.338, 5.639], [-10.457, -4.224, 5.5], [-7.469, -4.224, 5.5], [-7.469, 0.001, 5.5], [-4.482, -4.224, 5.5], [-4.482, 0.001, 5.5], [-1.494, 0.001, 5.5], [-13.445, -4.224, 5.5], [-11.951, -4.225, 6.86], [-8.964, -4.225, 6.86], [-8.964, -0.0, 6.86], [-5.976, -4.225, 6.86], [-5.976, -0.0, 6.86], [-2.988, -0.0, 6.86], [-0.001, -0.0, 6.86], [-11.951, -2.113, 6.949], [-8.963, -2.113, 6.949], [-2.988, -2.113, 6.949], [-5.975, -2.113, 6.949], [-5.975, 2.112, 6.949], [-2.988, 2.112, 6.949], [-8.963, -6.338, 6.949], [-10.457, -2.112, 8.447], [-7.469, -2.112, 8.447], [-7.469, 2.113, 8.447], [-4.482, -2.112, 8.447], [-4.482, 2.113, 8.447], [-10.457, -6.338, 8.447], [-7.469, -6.338, 8.447], [-10.457, -4.225, 8.447], [-7.469, -4.225, 8.447], [-7.469, 0.0, 8.447], [-4.482, -4.225, 8.447], [-4.482, 0.0, 8.447], [-1.494, 0.0, 8.447], [-13.444, -4.225, 8.447], [-11.951, -4.224, 9.961], [-8.956, -4.24, 9.952], [-8.964, -0.004, 9.952], [-5.974, -4.242, 9.955], [-5.978, 0.009, 9.953], [-2.99, 0.014, 9.96], [-0.006, 0.013, 9.955], [-11.953, -2.117, 9.96], [-8.955, -2.12, 9.942], [-2.99, -2.11, 9.941], [-5.968, -2.114, 9.938], [-5.981, 2.119, 9.949], [-2.986, 2.116, 9.966], [-8.964, -6.338, 9.974], [-10.427, -2.12, 11.471], [-7.436, -2.112, 11.455], [-7.501, 2.103, 11.474], [-4.481, -2.117, 11.464], [-4.501, 2.119, 11.502], [-10.464, -6.33, 11.555], [-7.457, -6.34, 11.536], [-10.439, -4.236, 11.44], [-7.426, -4.238, 11.444], [-7.47, -0.0, 11.453], [-10.426, -0.012, 11.447], [-4.512, 0.01, 11.452], [-1.541, 0.011, 11.447], [-13.464, -4.219, 11.442], [-11.953, -4.218, 12.828], [-8.917, -4.192, 12.829], [-8.939, -0.04, 12.926], [-5.911, -4.223, 12.877], [-5.996, 0.003, 12.936], [-3.048, -0.018, 12.905], [-6.023, 4.195, 12.827], [-11.889, -2.158, 12.899], [-8.906, -2.148, 12.859], [-3.015, -2.107, 12.855], [-5.959, -2.127, 12.856], [-6.028, 2.15, 12.864], [-11.995, -6.28, 12.9], [-8.957, -6.332, 13.038], [-19.29, -8.663, 15.2], [-22.066, -9.0, 15.168], [-15.238, -5.936, 14.969], [-18.056, -6.214, 14.938], [-20.869, -6.409, 14.941], [-23.671, -6.626, 14.971], [-11.484, -2.726, 15.034], [-14.179, -3.121, 15.048], [-16.847, -3.622, 15.167], [-19.592, -3.93, 15.194], [-16.448, -8.405, 15.201], [-15.773, -1.0, 15.072], [-12.487, -5.599, 15.041], [-17.944, -7.75, 17.228], [-20.741, -8.068, 17.21], [-14.044, -4.832, 17.124], [-16.793, -5.193, 17.15], [-19.55, -5.523, 17.185], [-22.312, -5.836, 17.205], [-19.09, -10.376, 17.21], [-12.88, -2.251, 17.205], [-15.63, -2.542, 17.22], [-18.387, -2.856, 17.244], [-15.166, -7.419, 17.232], [-23.506, -8.384, 17.168], [-11.303, -4.486, 17.142], [-19.237, -8.743, 19.443], [-21.995, -9.068, 19.443], [-15.33, -5.818, 19.443], [-18.088, -6.143, 19.443], [-20.846, -6.468, 19.443], [-23.604, -6.793, 19.443], [-11.423, -2.893, 19.443], [-14.181, -3.218, 19.443], [-16.939, -3.543, 19.443], [-19.697, -3.868, 19.443], [-16.479, -8.418, 19.443], [-15.79, -0.943, 19.443], [-12.572, -5.493, 19.443], [-17.935, -7.768, 21.668], [-20.693, -8.093, 21.668], [-14.028, -4.843, 21.668], [-16.786, -5.168, 21.668], [-19.544, -5.493, 21.668], [-22.302, -5.818, 21.668], [-19.084, -10.368, 21.668], [-12.879, -2.243, 21.668], [-15.637, -2.568, 21.668], [-18.395, -2.893, 21.668], [-15.177, -7.443, 21.668], [-23.451, -8.418, 21.668], [-11.27, -4.518, 21.668]]}, "run_times": ["search of a film's placings with PET-MAD (136 atoms): 95 s on 16 vCPUs (AMD EPYC).", "r²SCAN+rVV10 relaxation of a slab, 5 runs (52 to 136 atoms): 36 to 471 s each on 16 vCPUs (AMD EPYC)."]}